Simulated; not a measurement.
{"series": "The Al–Ir system: Hall coefficients", "what_changes": "the structure, and the share of Ir where the formulas differ", "about": "These values are gathered from the members' own records, and the series may have further members that aren't given here. A pair of members is compared in the methods that have both. The methods disagree on it if two put it in opposite orders, each by more than any stated margin, and it's otherwise too close to tell if one is within that margin. Signs are counted likewise. A percentage is null where the mean size is within the margin. Agreement between methods doesn't show that they're right.", "quantities": [{"quantity": "the mean weak-field Hall coefficient at 295 K, for equal mean free paths, in 1e-10 m³/C", "methods_and_checks": ["Plane-wave PAW DFT, on perfect crystals at zero pressure, some of which may really be disordered, or stable only at another pressure or temperature. The main method is r²SCAN. Every method takes the main one's 0 K lattice. The transport is semiclassical, and the scattering isn't calculated: all states are assumed to have equal paths. The mean is a third of the Hall tensor's trace, and is negative for electrons. Our Hall coefficients missed their lab check, which was fixed beforehand for equal paths. In 15 nonmagnetic compounds at room temperature, two of them silicides and none an aluminide, the main method's differed from the measured ones by a median 59%, with one sign wrong, and 5 of 14 elements' signs were wrong too. For equal times the compounds' differed by 57%, with no sign wrong. With the phonons' own scattering they differed by 39%, with no sign wrong, in the 14 that gave a value. Most of the measurements are of films or were read off figures, and three doubtful ones were left out. Other studies of three of our worst misses, which we looked for only afterwards, differ from those used by up to tenfold and lie nearer to ours, so these figures may overstate our errors up to twofold."], "members": [{"member": "Ir2Al9 (P2_1/c)", "note": "In HSE06 the program warned of a possible lower state, with a gap or unpaired spins, though true metals can get that warning too. None was searched for. For a field along at least one axis, the Hall coefficient's sign depends on the scattering.", "r²SCAN": 2.52, "PBEsol": 3.17, "LAK": 2.44, "HSE06": 3.07, "r²SCAN with spin–orbit coupling": 2.07}, {"member": "Al3Ir (P6_3/mmc)", "note": "For a field along at least one axis, the Hall coefficient's sign depends on the scattering. In r²SCAN its bands' parts of the mean Hall coefficient for equal paths nearly cancel, so unequal scattering could change even its sign.", "r²SCAN": 2.06, "PBEsol": 3.16, "LAK": 1.93, "HSE06": 1.61, "r²SCAN with spin–orbit coupling": 2.06}, {"member": "IrAl (Pm-3m)", "note": "The mean Hall coefficient's sign depends on the scattering: r²SCAN's for equal paths is the opposite of that for equal times and the phonons' own scattering in r²SCAN, PBEsol and RPBE, and so may be wrong.", "r²SCAN": -3.69, "PBEsol": -3.25, "LAK": -4.67, "HSE06": -4.96, "r²SCAN with spin–orbit coupling": -3.16}], "agreement": {"margin": 0.05, "all methods": {"on_each_member's_sign": {"agree": 3, "disagree": 0}, "on_each_pair's_order": {"agree": 2, "disagree": 0, "too_close_to_tell": 1}}, "PBEsol against r²SCAN": {"on_each_member's_sign": {"agree": 3, "disagree": 0}, "on_each_pair's_order": {"agree": 2, "disagree": 0, "too_close_to_tell": 1}, "mean_difference": 0.73, "mean_absolute_difference_as_percent_of_the_mean_size": 26.5, "mean_absolute_difference_in_changes_between_members_as_percent_of_their_mean_size": 10.6}, "LAK against r²SCAN": {"on_each_member's_sign": {"agree": 3, "disagree": 0}, "on_each_pair's_order": {"agree": 3, "disagree": 0}, "mean_difference": -0.397, "mean_absolute_difference_as_percent_of_the_mean_size": 14.4, "mean_absolute_difference_in_changes_between_members_as_percent_of_their_mean_size": 14.5}, "HSE06 against r²SCAN": {"on_each_member's_sign": {"agree": 3, "disagree": 0}, "on_each_pair's_order": {"agree": 3, "disagree": 0}, "mean_difference": -0.39, "mean_absolute_difference_as_percent_of_the_mean_size": 27.4, "mean_absolute_difference_in_changes_between_members_as_percent_of_their_mean_size": 29.3}, "r²SCAN with spin–orbit coupling against r²SCAN": {"on_each_member's_sign": {"agree": 3, "disagree": 0}, "on_each_pair's_order": {"agree": 2, "disagree": 0, "too_close_to_tell": 1}, "mean_difference": 0.0267, "mean_absolute_difference_as_percent_of_the_mean_size": 11.9, "mean_absolute_difference_in_changes_between_members_as_percent_of_their_mean_size": 15.8}}}, {"quantity": "the mean weak-field Hall coefficient at 295 K, for equal relaxation times, in 1e-10 m³/C", "methods_and_checks": ["Plane-wave PAW DFT, on perfect crystals at zero pressure, some of which may really be disordered, or stable only at another pressure or temperature. The main method is r²SCAN. Every method takes the main one's 0 K lattice. The transport is semiclassical, and the scattering isn't calculated: all states are assumed to have equal times. The mean is a third of the Hall tensor's trace, and is negative for electrons. Our Hall coefficients missed their lab check, which was fixed beforehand for equal paths. In 15 nonmagnetic compounds at room temperature, two of them silicides and none an aluminide, the main method's differed from the measured ones by a median 59%, with one sign wrong, and 5 of 14 elements' signs were wrong too. For equal times the compounds' differed by 57%, with no sign wrong. With the phonons' own scattering they differed by 39%, with no sign wrong, in the 14 that gave a value. Most of the measurements are of films or were read off figures, and three doubtful ones were left out. Other studies of three of our worst misses, which we looked for only afterwards, differ from those used by up to tenfold and lie nearer to ours, so these figures may overstate our errors up to twofold."], "members": [{"member": "Ir2Al9 (P2_1/c)", "note": "In HSE06 the program warned of a possible lower state, with a gap or unpaired spins, though true metals can get that warning too. None was searched for. For a field along at least one axis, the Hall coefficient's sign depends on the scattering.", "r²SCAN": 0.787, "PBEsol": 1.18, "LAK": 0.833, "HSE06": 1.73, "r²SCAN with spin–orbit coupling": 0.727}, {"member": "Al3Ir (P6_3/mmc)", "note": "For a field along at least one axis, the Hall coefficient's sign depends on the scattering. In r²SCAN its bands' parts of the mean Hall coefficient for equal paths nearly cancel, so unequal scattering could change even its sign.", "r²SCAN": 14.1, "PBEsol": 10.6, "LAK": 14.1, "HSE06": 14.6, "r²SCAN with spin–orbit coupling": 13.6}, {"member": "IrAl (Pm-3m)", "note": "The mean Hall coefficient's sign depends on the scattering: r²SCAN's for equal paths is the opposite of that for equal times and the phonons' own scattering in r²SCAN, PBEsol and RPBE, and so may be wrong.", "r²SCAN": 0.379, "PBEsol": 0.346, "LAK": 0.258, "HSE06": -0.042, "r²SCAN with spin–orbit coupling": 3.23}], "agreement": {"margin": 0.05, "all methods": {"on_each_member's_sign": {"agree": 2, "disagree": 0, "too_close_to_tell": 1}, "on_each_pair's_order": {"agree": 2, "disagree": 1}}, "PBEsol against r²SCAN": {"on_each_member's_sign": {"agree": 3, "disagree": 0}, "on_each_pair's_order": {"agree": 3, "disagree": 0}, "mean_difference": -1.05, "mean_absolute_difference_as_percent_of_the_mean_size": 25.7, "mean_absolute_difference_in_changes_between_members_as_percent_of_their_mean_size": 28.4}, "LAK against r²SCAN": {"on_each_member's_sign": {"agree": 3, "disagree": 0}, "on_each_pair's_order": {"agree": 3, "disagree": 0}, "mean_difference": -0.025, "mean_absolute_difference_as_percent_of_the_mean_size": 1.1, "mean_absolute_difference_in_changes_between_members_as_percent_of_their_mean_size": 1.2}, "HSE06 against r²SCAN": {"on_each_member's_sign": {"agree": 2, "disagree": 0, "too_close_to_tell": 1}, "on_each_pair's_order": {"agree": 3, "disagree": 0}, "mean_difference": 0.341, "mean_absolute_difference_as_percent_of_the_mean_size": 12.2, "mean_absolute_difference_in_changes_between_members_as_percent_of_their_mean_size": 9.9}, "r²SCAN with spin–orbit coupling against r²SCAN": {"on_each_member's_sign": {"agree": 3, "disagree": 0}, "on_each_pair's_order": {"agree": 2, "disagree": 1}, "mean_difference": 0.764, "mean_absolute_difference_as_percent_of_the_mean_size": 22.3, "mean_absolute_difference_in_changes_between_members_as_percent_of_their_mean_size": 24.4}}}, {"quantity": "the transverse magnetoresistance at 295 K, in 10 T and for a path of 10 nm, in %", "methods_and_checks": ["Plane-wave PAW DFT, on perfect crystals at zero pressure, some of which may really be disordered, or stable only at another pressure or temperature. The main method is r²SCAN. Every method takes the main one's 0 K lattice. The transport is semiclassical, and the scattering isn't calculated: all states are assumed to have equal paths. It's a mean over three axes at right angles, and has no lab check."], "members": [{"member": "Ir2Al9 (P2_1/c)", "note": "In HSE06 the program warned of a possible lower state, with a gap or unpaired spins, though true metals can get that warning too. None was searched for.", "r²SCAN": 2.6, "PBEsol": 2.8, "LAK": 2.5, "HSE06": 2.0, "r²SCAN with spin–orbit coupling": 2.8}, {"member": "Al3Ir (P6_3/mmc)", "r²SCAN": 0.4, "PBEsol": 0.55, "LAK": 0.4, "HSE06": 0.41, "r²SCAN with spin–orbit coupling": 0.54}, {"member": "IrAl (Pm-3m)", "r²SCAN": 1.3, "PBEsol": 1.3, "LAK": 1.5, "HSE06": 1.4, "r²SCAN with spin–orbit coupling": 1.2}], "agreement": {"margin": 0.01, "all methods": {"on_each_member's_sign": {"agree": 3, "disagree": 0}, "on_each_pair's_order": {"agree": 3, "disagree": 0}}, "PBEsol against r²SCAN": {"on_each_member's_sign": {"agree": 3, "disagree": 0}, "on_each_pair's_order": {"agree": 3, "disagree": 0}, "mean_difference": 0.117, "mean_absolute_difference_as_percent_of_the_mean_size": 8.1, "mean_absolute_difference_in_changes_between_members_as_percent_of_their_mean_size": 9.1}, "LAK against r²SCAN": {"on_each_member's_sign": {"agree": 3, "disagree": 0}, "on_each_pair's_order": {"agree": 3, "disagree": 0}, "mean_difference": 0.0333, "mean_absolute_difference_as_percent_of_the_mean_size": 7.0, "mean_absolute_difference_in_changes_between_members_as_percent_of_their_mean_size": 13.6}, "HSE06 against r²SCAN": {"on_each_member's_sign": {"agree": 3, "disagree": 0}, "on_each_pair's_order": {"agree": 3, "disagree": 0}, "mean_difference": -0.163, "mean_absolute_difference_as_percent_of_the_mean_size": 16.5, "mean_absolute_difference_in_changes_between_members_as_percent_of_their_mean_size": 31.8}, "r²SCAN with spin–orbit coupling against r²SCAN": {"on_each_member's_sign": {"agree": 3, "disagree": 0}, "on_each_pair's_order": {"agree": 3, "disagree": 0}, "mean_difference": 0.08, "mean_absolute_difference_as_percent_of_the_mean_size": 10.2, "mean_absolute_difference_in_changes_between_members_as_percent_of_their_mean_size": 13.6}}}, {"quantity": "the mean weak-field Hall coefficient at 295 K, for the phonons' own scattering, in 1e-10 m³/C", "methods_and_checks": ["Plane-wave PAW DFT, on perfect crystals at zero pressure, some of which may really be disordered, or stable only at another pressure or temperature. The main method is r²SCAN. The linearised Boltzmann equation was solved at 295 K, at each functional's own 0 K lattice and without spin–orbit coupling, with harmonic phonons and their couplings from density-functional perturbation theory. It leaves out thermal expansion, anharmonicity, defects and all other scattering. The mean is a third of the Hall tensor's trace, and is negative for electrons. Our Hall coefficients missed their lab check, which was fixed beforehand for equal paths. In 15 nonmagnetic compounds at room temperature, two of them silicides and none an aluminide, the main method's differed from the measured ones by a median 59%, with one sign wrong, and 5 of 14 elements' signs were wrong too. For equal times the compounds' differed by 57%, with no sign wrong. With the phonons' own scattering they differed by 39%, with no sign wrong, in the 14 that gave a value. Most of the measurements are of films or were read off figures, and three doubtful ones were left out. Other studies of three of our worst misses, which we looked for only afterwards, differ from those used by up to tenfold and lie nearer to ours, so these figures may overstate our errors up to twofold."], "members": [{"member": "Al3Ir (P6_3/mmc)", "r²SCAN": 26.3}, {"member": "IrAl (Pm-3m)", "r²SCAN": 2.7, "PBEsol": 1.95, "RPBE": 2.25}]}]}